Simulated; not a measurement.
{"material": "amorphous SiO₂/largely crystalline HfO₂ with an oxide layer of 75% Nd and 25% Sm", "family": "dipole layers between amorphous silica and largely crystalline hafnia", "design": {"dopant": "Sm", "codopant": "Nd", "share": 75}, "added_cations_1e14_per_cm2": {"Nd": 5.44, "Sm": 1.81}, "method": "Learned potentials made this structure. NEP89 quenched the two films, and PET-MAD relaxed them, and then, with every mass set to 25 u, melted the middle of the stack at 5000 K, held it at 3200 K for 4.5 ps, cooled it to 1400 K in 9 ps and then to 100 K, and relaxed it. r²SCAN in our DFT code at 500 eV (PAW, Γ point, dipole correction) then relaxed it for up to 12 steps, towards 0.12 eV/Å. Atoms tagged 0 stayed where the potentials put them, and those tagged 2 moved as one body. The undoped stacks' and crystalline oxides' values were calculated beforehand in our DFT code, with the same PAW files. A threshold shift is the vacuum step of a blank, which is the same stack with a layer of HfO₂, less this stack's. The learned potential is poor for open 4f shells, so it melted La in place of Nd, and only the DFT relaxation tells the two apart. There Nd is trivalent, with its 4f electrons held in the core, so their levels are left out of the gap. The learned potential is poor for open 4f shells, so it melted Y in place of Sm, and only the DFT relaxation tells the two apart. There Sm is trivalent, with its 4f electrons held in the core, so their levels are left out of the gap.", "check_against_measurements": "This method missed its check: for six elements, differences between mean shifts were 0.32 V off, where 0.25 was allowed and predicting no change gives 0.44. That supports a large change's direction, and not its size. The other quantities are unchecked. No measured shift was compared for Nd. No measured shift was compared for Sm.", "limits": "There is no silicon channel, gate metal or fixed charge, and the layer was put at the interface by hand. The potentials have no explicit long-range electrostatics. PET-MAD's energies favour large dipoles more than r²SCAN's do, so it probably exaggerates differences between layers. The slab's free faces can set its gap. The melt's height is fixed by an assumed volume for each oxide, which the added thickness mostly repeats.", "note": "This is one small glass. Its step scatters from glass to glass by 0.6 to 1.2 V, depending on the layer, so only the mean of many is a prediction. A state's shares are as our DFT code divides it among the atoms, and another division would give other shares.", "caution": "Some of these results are doubtful; see the notes after them.", "zero_of_the_shifts": "The blank only adds HfO₂ to HfO₂, which should shift nothing, yet its vacuum step lies 0.26 ± 0.05 V from that of the stack with no layer, for an unknown cause. So the zero of these shifts is unsure by about that much, and those from the blank were mostly more negative than the measured ones.", "threshold_shift_of_all_cells_V": {"mean": -0.48, "standard_error": 0.07, "cells": 128, "mean_from_the_stack_with_no_layer": -0.215}, "r2SCAN": {"vacuum_step_hafnia_less_silica_eV": -1.43, "slab_gap_eV": 4.385, "highest_filled_state_shares": {"O": 0.94, "Si": 0.0, "Hf": 0.02, "Sm": 0.01, "Nd": 0.02}, "lowest_empty_state_shares": {"O": 0.39, "Si": 0.0, "Hf": 0.61, "Sm": 0.0, "Nd": 0.0}, "threshold_shift_V": -0.476, "largest_force_left_eV_per_angstrom": 0.332, "dopants": {"Nd": {"effective_coordination_number": 5.08, "oxygen_bond_angstrom": 2.353, "share_of_its_oxygens_on_Si": 0.47, "share_of_its_oxygens_on_Hf": 0.53}, "Sm": {"effective_coordination_number": 5.75, "oxygen_bond_angstrom": 2.352, "share_of_its_oxygens_on_Si": 0.17, "share_of_its_oxygens_on_Hf": 0.75}}, "Si_O_Si_bridges": 43, "oxygens_on_one_Si": 10, "O_O_bonds": 0}, "structure_from_the_learned_potentials": {"cell_angstrom": [10.5, 10.5, 30.0], "elements": "O O O O O Si O Si O O O O Si O Si O Si O Si O O O O Si O Si Si Si O Si O O O Si O Si Si O Si Si O O Si O O Si O Si O O O O O O O Si Si O O O O Si O O O O O O Si O O Si O Hf O O O O Hf Hf O O Hf O O Hf O O Hf O Hf O O O O O Hf O Hf O O O O O O O Hf O O O Hf Hf Hf O O Hf O Hf Hf O O O Hf Hf Hf O O O O O O Hf Hf Hf O O Hf O O O O O O Hf O O O Sm Nd Nd Nd O Nd O O O Sm O O O O Nd O Nd", "tags": "00010111010101100110000000010110111000000010110111001100010111111011110112222121121122112121222212112222122121122112121222111122211211121111121211111111111111111111", "positions_angstrom": [[1.98, 3.914, 8.211], [7.871, 2.614, 8.329], [5.545, 5.747, 6.833], [4.991, 7.768, 10.633], [4.013, 0.08, 6.253], [1.132, 1.52, 12.341], [3.864, 5.342, 10.601], [1.755, 4.06, 13.984], [9.98, 6.447, 5.451], [5.343, 3.137, 13.239], [4.756, 4.007, 8.601], [6.799, 1.451, 11.734], [0.583, 4.335, 8.941], [6.834, 9.62, 10.304], [3.346, 10.144, 12.54], [0.914, 9.46, 9.191], [7.845, 2.907, 6.714], [1.433, 3.06, 12.705], [2.023, 0.056, 9.829], [8.814, 4.104, 6.193], [8.344, 1.584, 5.879], [6.611, 7.559, 8.51], [1.002, 4.284, 5.798], [5.262, 9.753, 6.869], [1.362, 9.98, 6.677], [8.335, 0.04, 6.401], [10.143, 5.045, 6.292], [9.679, 10.006, 13.307], [5.351, 8.254, 6.246], [5.746, 4.687, 13.521], [9.375, 10.066, 14.908], [2.798, 0.661, 8.505], [10.184, 5.514, 19.235], [7.674, 0.218, 11.145], [2.14, 0.533, 13.141], [9.176, 7.733, 6.09], [5.084, 4.227, 7.031], [10.095, 8.07, 7.387], [2.203, 3.553, 6.623], [0.196, 9.522, 7.742], [6.27, 3.27, 6.463], [4.989, 9.603, 8.456], [5.347, 2.049, 12.057], [9.394, 0.018, 7.656], [8.77, 0.986, 10.232], [4.951, 4.26, 10.132], [2.123, 1.965, 6.318], [4.18, 6.631, 11.529], [8.254, 9.945, 12.459], [6.39, 4.92, 10.477], [6.756, 10.362, 6.74], [8.835, 9.25, 5.472], [3.301, 4.509, 14.247], [4.612, 0.704, 12.576], [10.26, 2.956, 9.114], [2.582, 0.539, 6.905], [6.294, 7.138, 6.963], [2.992, 9.828, 10.949], [7.734, 7.048, 6.282], [5.041, 6.016, 12.823], [8.472, 3.536, 10.841], [7.778, 4.914, 11.348], [8.699, 6.2, 11.387], [0.945, 5.474, 13.779], [1.286, 1.2, 10.743], [10.331, 5.324, 7.894], [4.707, 2.785, 10.787], [0.845, 5.086, 10.298], [8.822, 2.513, 9.641], [5.394, 2.356, 16.376], [3.7, 4.014, 6.215], [5.828, 8.617, 9.507], [9.057, 0.272, 17.457], [1.795, 7.419, 23.021], [5.293, 0.736, 24.549], [0.045, 1.05, 22.722], [5.292, 3.543, 24.486], [8.8, 2.748, 20.798], [8.796, 2.169, 23.016], [2.614, 9.738, 17.309], [9.074, 7.613, 16.522], [1.793, 0.736, 24.544], [3.488, 3.353, 20.317], [7.417, 0.173, 19.739], [5.297, 8.796, 24.495], [5.296, 7.42, 23.025], [6.538, 8.076, 14.844], [5.024, 9.873, 20.052], [3.546, 10.085, 24.12], [1.738, 7.652, 20.888], [0.047, 10.087, 24.118], [7.409, 5.447, 19.694], [3.545, 1.051, 22.728], [8.796, 5.984, 24.546], [5.29, 5.983, 24.548], [7.049, 8.828, 22.543], [6.793, 3.768, 16.704], [0.045, 6.303, 22.726], [8.987, 1.306, 19.198], [5.033, 4.765, 20.389], [1.794, 5.983, 24.542], [3.545, 6.303, 22.726], [1.791, 3.543, 24.481], [7.044, 6.304, 22.733], [5.348, 7.493, 20.924], [3.538, 3.573, 22.531], [0.042, 4.832, 24.111], [3.843, 9.083, 13.639], [0.045, 8.823, 22.54], [10.36, 8.143, 18.556], [0.288, 3.763, 20.173], [3.541, 4.833, 24.112], [5.294, 2.169, 23.019], [8.246, 3.116, 15.57], [2.512, 5.618, 16.659], [7.046, 10.086, 24.124], [5.338, 2.296, 20.817], [1.794, 2.168, 23.012], [6.876, 8.918, 20.412], [1.798, 8.794, 24.49], [8.794, 3.545, 24.485], [0.04, 3.574, 22.528], [5.483, 6.204, 19.071], [8.68, 6.651, 18.465], [0.122, 8.862, 20.415], [3.576, 2.487, 18.526], [7.043, 3.577, 22.533], [7.045, 1.054, 22.735], [8.797, 8.795, 24.498], [1.157, 0.306, 16.648], [8.792, 7.956, 20.763], [7.043, 4.834, 24.117], [6.888, 3.672, 20.428], [3.578, 8.58, 20.403], [10.249, 0.219, 20.183], [8.8, 0.737, 24.546], [10.129, 9.266, 16.673], [1.75, 2.451, 20.916], [3.742, 7.3, 18.833], [4.462, 10.054, 16.706], [1.634, 8.22, 16.515], [3.554, 8.827, 22.539], [6.899, 7.784, 18.728], [8.796, 7.422, 23.026], [5.985, 4.984, 15.08], [7.288, 4.76, 12.919], [7.223, 2.75, 18.58], [3.526, 3.701, 16.54], [0.458, 6.758, 11.642], [2.87, 6.846, 14.656], [8.026, 6.472, 14.858], [2.102, 4.706, 19.714], [5.786, 9.999, 14.769], [0.091, 8.757, 12.949], [2.798, 7.125, 12.156], [10.346, 2.72, 18.547], [1.676, 6.463, 18.398], [1.478, 3.2, 15.346], [5.188, 4.888, 17.639], [7.932, 5.471, 17.055], [2.268, 9.632, 19.247], [5.43, 1.06, 18.467], [10.198, 1.059, 12.964], [10.102, 2.057, 15.966]]}, "structure_after_r2SCAN": {"cell_angstrom": [10.5, 10.5, 30.0], "elements": "O O O O O Si O Si O O O O Si O Si O Si O Si O O O O Si O Si Si Si O Si O O O Si O Si Si O Si Si O O Si O O Si O Si O O O O O O O Si Si O O O O Si O O O O O O Si O O Si O Hf O O O O Hf Hf O O Hf O O Hf O O Hf O Hf O O O O O Hf O Hf O O O O O O O Hf O O O Hf Hf Hf O O Hf O Hf Hf O O O Hf Hf Hf O O O O O O Hf Hf Hf O O Hf O O O O O O Hf O O O Sm Nd Nd Nd O Nd O O O Sm O O O O Nd O Nd", "tags": "00010111010101100110000000010110111000000010110111001100010111111011110112222121121122112121222212112222122121122112121222111122211211121111121211111111111111111111", "positions_angstrom": [[1.98, 3.914, 8.211], [7.871, 2.614, 8.329], [5.545, 5.747, 6.833], [4.962, 7.894, 10.63], [4.013, 0.08, 6.253], [0.99, 1.722, 12.181], [3.755, 5.558, 10.411], [1.531, 4.261, 13.722], [9.98, 6.447, 5.451], [5.406, 3.194, 13.057], [4.756, 4.007, 8.601], [6.429, 1.57, 11.113], [0.583, 4.335, 8.941], [6.925, 9.582, 10.212], [3.187, 10.326, 12.547], [0.914, 9.46, 9.191], [7.845, 2.907, 6.714], [1.199, 3.289, 12.437], [1.964, 0.104, 9.809], [8.814, 4.104, 6.193], [8.344, 1.584, 5.879], [6.611, 7.559, 8.51], [1.002, 4.284, 5.798], [5.262, 9.753, 6.869], [1.362, 9.98, 6.677], [8.335, 0.04, 6.401], [10.143, 5.045, 6.292], [9.485, 10.216, 13.011], [5.351, 8.254, 6.246], [5.661, 4.767, 13.348], [9.439, 10.066, 14.626], [2.798, 0.661, 8.505], [9.876, 5.561, 18.964], [7.501, 0.361, 10.994], [2.048, 0.852, 13.056], [9.176, 7.733, 6.09], [5.084, 4.227, 7.031], [10.095, 8.07, 7.387], [2.203, 3.553, 6.623], [0.196, 9.522, 7.742], [6.27, 3.27, 6.463], [4.989, 9.603, 8.456], [5.138, 2.142, 11.865], [9.394, 0.018, 7.656], [8.751, 1.058, 10.245], [4.744, 4.336, 10.122], [2.123, 1.965, 6.318], [4.063, 6.774, 11.424], [7.916, 10.375, 12.498], [6.221, 4.814, 10.597], [6.756, 10.362, 6.74], [8.835, 9.25, 5.472], [3.106, 4.594, 13.945], [4.541, 0.806, 12.578], [10.26, 2.956, 9.114], [2.582, 0.539, 6.905], [6.294, 7.138, 6.963], [2.924, 9.952, 10.971], [7.734, 7.048, 6.282], [4.925, 6.113, 12.707], [8.44, 3.611, 10.836], [7.702, 4.984, 11.297], [8.574, 6.294, 11.176], [0.815, 5.733, 13.548], [1.176, 1.27, 10.631], [10.331, 5.324, 7.894], [4.223, 2.951, 10.83], [0.82, 5.148, 10.265], [8.807, 2.574, 9.646], [5.236, 2.288, 16.103], [3.7, 4.014, 6.215], [5.842, 8.634, 9.479], [8.85, 0.343, 17.114], [1.514, 7.554, 22.736], [5.011, 0.871, 24.264], [-0.237, 1.184, 22.438], [5.01, 3.678, 24.202], [8.534, 2.841, 20.507], [8.514, 2.304, 22.731], [2.38, 9.83, 17.14], [8.953, 7.612, 16.228], [1.511, 0.871, 24.259], [3.204, 3.475, 20.045], [7.14, 0.235, 19.374], [5.015, 8.931, 24.21], [5.014, 7.555, 22.741], [6.198, 8.436, 14.89], [4.731, 9.976, 19.798], [3.264, 10.219, 23.836], [1.463, 7.738, 20.621], [-0.235, 10.221, 23.834], [7.137, 5.548, 19.428], [3.263, 1.185, 22.444], [8.514, 6.118, 24.261], [5.009, 6.117, 24.264], [6.767, 8.963, 22.259], [6.628, 3.755, 16.461], [-0.237, 6.437, 22.442], [8.708, 1.393, 18.83], [4.758, 4.886, 20.139], [1.512, 6.117, 24.257], [3.263, 6.438, 22.441], [1.51, 3.678, 24.197], [6.763, 6.439, 22.449], [5.081, 7.595, 20.64], [3.257, 3.707, 22.247], [-0.239, 4.967, 23.826], [3.547, 9.305, 13.722], [-0.237, 8.958, 22.256], [10.058, 8.234, 18.311], [-0.006, 3.81, 19.864], [3.259, 4.968, 23.828], [5.012, 2.303, 22.735], [7.986, 2.923, 15.385], [2.419, 5.759, 16.367], [6.764, 10.221, 23.84], [5.07, 2.41, 20.537], [1.512, 2.303, 22.728], [6.612, 9.006, 20.107], [1.516, 8.929, 24.205], [8.512, 3.679, 24.2], [-0.242, 3.709, 22.243], [5.217, 6.285, 18.783], [8.418, 6.718, 18.196], [-0.141, 8.998, 20.147], [3.304, 2.544, 18.297], [6.761, 3.712, 22.249], [6.763, 1.188, 22.45], [8.515, 8.93, 24.213], [0.958, 0.418, 16.49], [8.514, 8.069, 20.494], [6.761, 4.968, 23.833], [6.624, 3.787, 20.163], [3.312, 8.666, 20.144], [9.922, 0.336, 19.903], [8.518, 0.872, 24.261], [9.95, 9.299, 16.433], [1.477, 2.552, 20.642], [3.509, 7.45, 18.527], [4.224, 10.245, 16.673], [1.436, 8.335, 16.236], [3.272, 8.961, 22.254], [6.64, 7.859, 18.428], [8.514, 7.557, 22.742], [5.731, 5.023, 14.927], [7.251, 4.976, 12.904], [6.964, 2.818, 18.342], [3.304, 3.734, 16.247], [0.305, 6.855, 11.518], [2.771, 6.963, 14.457], [7.502, 6.75, 14.757], [1.817, 4.774, 19.406], [5.448, 10.433, 14.789], [-0.21, 9.066, 12.275], [2.686, 7.286, 12.041], [10.081, 2.796, 18.223], [1.391, 6.567, 18.098], [1.138, 3.422, 15.066], [4.982, 4.886, 17.433], [7.663, 5.532, 16.777], [1.912, 9.7, 19.049], [5.164, 1.211, 18.332], [10.068, 1.283, 12.86], [9.947, 1.992, 15.565]]}, "notes_on_the_results": {"known_limit": "Where our DFT code holds a lanthanide's 4f shell in the core, it uses pslibrary's PAW files with an added f projector. That projector was set by agreement with VASP, so a repeat in VASP isn't wholly independent. "}, "run_times": ["melt and quench of 2 cells with the learned potential PET-MAD, 64 runs (164 atoms): 2,916 to 4,838 s each on 4 vCPUs (AMD EPYC, Intel Xeon).", "r²SCAN relaxation in our DFT code, 128 runs (164 atoms): 154 to 1,115 s each on 16 vCPUs (AMD EPYC, Intel Xeon).", "HSE06 single point in our DFT code, 4 runs (164 atoms): 474 to 1,267 s each on 16 vCPUs (AMD EPYC, Intel Xeon)."]}